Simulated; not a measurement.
{"formula": "Rb2SnIBr5", "space_group": "I4mm", "property": "band gap", "method": {"name": "HSE06, without phonons or spin–orbit coupling, but for the values that name the coupling", "program": "dft", "known_error": "In our tests on 31 oxides and halides of Zn, Cd, Ga, In, Ge, Sn or Sb, HSE06's gap was nearly always narrower than the measured one, by 0.55 eV on average."}, "notes": ["The change that spin–orbit coupling makes to the gap is from HSE06 made self-consistent with it."], "values": {"band_gap_eV": 1.73, "gap_type": "direct", "valence_top_at": "Γ", "conduction_bottom_at": "Γ", "least_direct_gap_eV": 1.73, "band_gap_with_spin_orbit_eV": 1.52, "least_direct_gap_with_spin_orbit_eV": 1.52}, "structure": {"cell": {"a": 7.591, "c": 10.867}, "sites": [["Rb", "4b", 0, 0.5, 0], ["Sn", "2a", 0, 0, 0.2489], ["I", "2a", 0, 0, 0.5088], ["Br", "2a", 0, 0, 0.0078], ["Br", "8c", 0.2442, 0.2442, 0.2501]], "relaxed_in": "r²SCAN+rVV10", "starting_structure": "a calculated one from the Alexandria database"}, "ground_state": {"method": "r²SCAN+rVV10", "program": "dft", "energy_above_hull_meV_per_atom": 10, "band_gap_eV": 1.11, "band_gap_with_spin_orbit_eV": 0.94, "magnetic_order": "none"}, "run_times": {"this_property": ["HSE06 single point with band energies (9 atoms, 75 k-points, bands at 4 k-points): 46 s on 16 vCPUs (Intel Xeon).", "HSE06 single point (9 atoms, 16 k-points): 10 s on 16 vCPUs (Intel Xeon).", "HSE06+SOC single point (9 atoms, 16 k-points): 56 s on 16 vCPUs (Intel Xeon).", "Together these used 30 vCPU-minutes."]}}